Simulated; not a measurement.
{"formula": "Li4Sr3Ge2N6", "space_group": "C2/m", "property": "Seebeck coefficient against doping and temperature", "of": {"carriers": "electrons"}, "method": {"name": "Boltzmann equation at a constant relaxation time, on r²SCAN's bands with spin–orbit coupling", "program": "The DFT code and BoltzTraP2 26.3.1", "known_error": "In our only tests with gaps over 1 eV in r²SCAN, on three oxides and TiCoSb, whose gaps reach 2.2 eV, it fell short of all 14 measured coefficients, typically by a third."}, "notes": ["BoltzTraP2 interpolated the bands from 378 k-points that symmetry leaves distinct, and misses further points near the edges by about 1 meV.", "Each mass is that of one parabolic band with as many electrons and the same conductivity or Seebeck coefficient.", "The values without an axis are for grains of all orientations side by side. In so low a symmetry the axes are the conductivity's principal ones, which are found anew at each doping and temperature.", "While one sign of carrier conducts, the coefficient depends on how the relaxation time changes with energy, and not on its length. The second set of values has scattering in proportion to the density of states, which in doped crystals missed measurements by more, nearly always falling short, and sometimes had the wrong sign.", "Doping only moves the Fermi level in the static crystal's bands, which is crude at 10²¹ per cm³. Phonon drag and polarons are left out, and whether the crystal can be so doped or so heated isn't calculated.", "The remaining notes are on the crystal's structure and ground state.", "The gap in r²SCAN is typically 20 to 30% too narrow, by our tests."], "structure": {"cell": {"a": 6.143, "b": 9.991, "c": 6.307, "beta": 91.36}, "sites": [["Li", "8j", 0.1371, 0.3207, 0.8811], ["Sr", "2a", 0, 0, 0], ["Sr", "4h", 0, 0.1901, 0.5], ["Ge", "4i", 0.388, 0, 0.6792], ["N", "4i", 0.3014, 0, 0.3694], ["N", "8j", 0.2039, 0.3441, 0.1982]], "relaxed_in": "r²SCAN", "starting_structure": "a measured one from the Crystallography Open Database"}, "values": {"net_doping_per_cm3": [1e+18, 1e+19, 1e+20, 1e+21], "seebeck_coefficient_microvolt_per_K": {"300 K": [-375, -196, -114, -40], "600 K": [-543, -352, -200, -76], "900 K": [-636, -440, -258, -102]}, "seebeck_coefficient_with_scattering_by_density_of_states_microvolt_per_K": {"300 K": [-305, -123, 10, -25], "600 K": [-411, -218, -61, -41], "900 K": [-494, -298, -125, -50]}, "seebeck_coefficient_by_axis_microvolt_per_K": {"best conducting": {"300 K": [-371, -190, -141, -42], "600 K": [-577, -386, -225, -78], "900 K": [-660, -463, -276, -103]}, "second": {"300 K": [-386, -211, -96, -41], "600 K": [-521, -330, -179, -78], "900 K": [-618, -422, -244, -107]}, "third": {"300 K": [-369, -187, -95, -36], "600 K": [-519, -328, -178, -68], "900 K": [-612, -417, -238, -93]}}, "conductivity_over_relaxation_time_1e18_per_ohm_m_s": {"300 K": [0.075, 0.72, 5.7, 41], "600 K": [0.059, 0.58, 5.1, 39], "900 K": [0.049, 0.49, 4.6, 37]}, "conductivity_over_relaxation_time_by_axis_1e18_per_ohm_m_s": {"best conducting": {"300 K": [0.089, 0.86, 7.0, 66], "600 K": [0.07, 0.7, 6.9, 63], "900 K": [0.067, 0.67, 6.6, 59]}, "second": {"300 K": [0.072, 0.71, 6.0, 33], "600 K": [0.063, 0.62, 5.0, 33], "900 K": [0.048, 0.47, 4.3, 32]}, "third": {"300 K": [0.063, 0.61, 4.1, 23], "600 K": [0.044, 0.43, 3.4, 22], "900 K": [0.033, 0.32, 2.9, 20]}}, "fermi_level_above_the_conduction_band_bottom_eV": {"300 K": [-0.04, 0.03, 0.14, 0.34], "600 K": [-0.17, -0.04, 0.1, 0.33], "900 K": [-0.33, -0.15, 0.04, 0.31]}, "conductivity_mass_in_electron_masses": {"300 K": [0.38, 0.39, 0.49, 0.7], "600 K": [0.48, 0.49, 0.55, 0.72], "900 K": [0.57, 0.58, 0.61, 0.76]}, "seebeck_mass_in_electron_masses": {"300 K": [0.4, 0.43, 0.91, 1.4], "600 K": [0.73, 0.77, 1.0, 1.3], "900 K": [1.0, 1.0, 1.1, 1.2]}, "highest_power_factor_over_relaxation_time_1e10_W_per_m_K2_s": {"300 K": 9.8, "600 K": 28, "900 K": 44}, "doping_at_that_power_factor_per_cm3": {"300 K": 3e+20, "600 K": 4e+20, "900 K": 5e+20}, "seebeck_coefficient_at_that_power_factor_microvolt_per_K": {"300 K": -83, "600 K": -123, "900 K": -148}, "with_a_coefficient_of_at_least_100_microvolt_per_K": {"highest_power_factor_over_relaxation_time_1e10_W_per_m_K2_s": {"300 K": 9.1}, "doping_at_that_power_factor_per_cm3": {"300 K": 2e+20}, "seebeck_coefficient_at_that_power_factor_microvolt_per_K": {"300 K": -101}}, "gap_of_these_bands_eV": 2.7}, "ground_state": {"method": "r²SCAN", "program": "dft", "energy_above_hull_meV_per_atom": 0, "magnetic_order": "none"}, "notes_on_the_results": {"notes": ["The bands have a gap of 2.70 eV, against a gap of 2.71 eV without spin–orbit coupling.", "Within 0.3 eV of their bottom, the conduction bands have minima at Γ (one valley) and at a point near k = (0.25, 1, −0.1) (2 valleys, 0.13 eV higher). Here k is in the reciprocal axes of the conventional cell. Valleys with a barrier of under 15 meV between them count as one.", "The highest power factor is sought among the dopings of 10¹⁷ to 10²¹ per cm³ that give the coefficient the carriers' own sign, and leave the Fermi level within 0.5 eV of the gap. At 300 K its coefficient is under 100 μV/K in size, so the carriers' own conduction of heat would leave a poor thermoelectric."]}, "run_times": {"this_property": ["r²SCAN+SOC single point with band energies, 3 runs (15 atoms, 48 k-points): from 32 s (bands at 63 k-points) to 63 s (bands at 242 k-points) on 16 vCPUs (Intel Xeon), summing to 2.2 min.", "BoltzTraP2, band interpolation and Boltzmann transport (15 atoms, 10 bands, 378 irreducible k-points): 9 s on 4 vCPUs (AMD EPYC).", "BoltzTraP2, band interpolation and search for valleys (15 atoms, 10 bands, 378 irreducible k-points): 4 s on 4 vCPUs (AMD EPYC).", "Together these used 36 vCPU-minutes."]}}